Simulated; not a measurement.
{"formula": "C9H10EuNO12", "space_group": "P-1", "property": "magnetic ordering temperature, exchange couplings and magnons", "method": {"name": "r²SCAN+U (U = 5.4 eV on Eu) linear response, with a classical Monte Carlo", "program": "The DFT code and UppASD 6.0.2", "known_error": "Our tests had too few crystals with such spins to give its error."}, "notes": ["These values belong to the calculated collinear order, which may well not be the real one, and another order would have others.", "The spins are turned slightly, with all the electrons free to relax, and the energy is mapped on E = −Σ J e·e over pairs of unit vectors, so a positive J favours parallel spins.", "The response is on a k-mesh of 36 points, with 672 empty bands and a smearing of 0.05 eV.", "The Curie–Weiss temperature is much rougher than an ordering temperature, and can have the wrong sign where couplings compete.", "With the same couplings, quantum spins S would have mean-field and Curie–Weiss temperatures (S + 1)/S times as large as these classical ones.", "The model leaves out the spins' dipolar energy, which matters where they order at a few kelvin.", "With a U the couplings and magnons may still be too strong. Classical spins order too low, which can hide that in the temperature.", "The remaining notes are on the crystal's structure and ground state.", "r²SCAN puts Eu's filled 4f levels too high, which narrows the gap of a compound of divalent Eu or closes it, and its volume can be 5% too small. It also binds trivalent Eu too weakly, by about 0.6 eV for each Eu atom beyond its usual error, in our test against measurement.", "Beside the open 4f shell of trivalent Ce, Eu or Yb, the gap in r²SCAN+rVV10 usually opens at the 4f levels, and was 4 to 8 times too narrow in our tests on five oxides.", "r²SCAN+rVV10 can choose the wrong magnetic order, or give one to a crystal that really has none."], "caution": "Some of these results are doubtful; see the notes after them.", "structure": {"cell": {"a": 8.688, "b": 9.438, "c": 8.945, "alpha": 75.24, "beta": 86.19, "gamma": 66.82}, "sites": [["N", "2i", 0.0491, 0.2379, 0.4469], ["H", "2i", 0.2107, 0.95, 0.924], ["H", "2i", 0.2131, 0.6489, -0.0018], ["H", "2i", 0.2417, 1.0055, 0.0653], ["H", "2i", 0.3618, 0.608, 0.8229], ["H", "2i", 0.3666, 0.6924, 0.3479], ["H", "2i", 0.3063, 0.2621, -0.0659], ["H", "2i", 0.3346, 0.4555, 0.9327], ["H", "2i", 0.4097, 0.0295, 0.849], ["H", "2i", 0.4375, 0.1337, 0.6879], ["H", "2i", 0.5057, 0.8112, 1.004], ["Eu", "2i", 0.3224, 0.1864, 0.3115], ["C", "2i", -0.0117, 0.1187, 0.2652], ["C", "2i", 0.0227, 0.2976, 0.5701], ["C", "2i", 0.0651, 0.8015, 0.6035], ["C", "2i", 0.1275, 0.6723, 0.354], ["C", "2i", 0.1587, 0.6065, 0.2145], ["C", "2i", 0.1744, 0.3055, 0.6335], ["C", "2i", 0.2181, 0.7784, 0.5328], ["C", "2i", 0.2494, 0.7111, 0.4067], ["C", "2i", 0.35, 0.8209, 0.5878], ["O", "2i", 0.1017, 0.9408, 0.7728], ["O", "2i", 0.1694, 0.3265, 0.7649], ["O", "2i", 0.1666, 0.7073, 0.0904], ["O", "2i", 0.128, 0.1161, 0.2079], ["O", "2i", 0.186, 0.4658, 0.2234], ["O", "2i", 0.2978, 0.9584, 0.981], ["O", "2i", 0.2819, 0.5704, 0.886], ["O", "2i", 0.3022, 0.2765, 0.5485], ["O", "2i", 0.3695, 0.9448, 0.5156], ["O", "2i", 0.4485, 0.7216, 0.6986], ["O", "2i", 0.3793, 0.2562, 0.0168], ["O", "2i", 0.4954, 0.0408, 0.7732]], "relaxed_in": "r²SCAN+rVV10", "starting_structure": "a measured one from the Crystallography Open Database"}, "values": {"curie_temperature_K": null}, "ground_state": {"method": "r²SCAN+rVV10", "program": "dft", "energy_above_hull_meV_per_atom": 112, "magnetic_order": "ferromagnetic", "kind_of_order_is_decided_in_this_method": false}, "notes_on_the_results": {"notes": ["None of the figures below is given as a value, since its Eu has the moment of the trivalent ion, whose real orbital moment cancels its spin, so that the real crystal may lack the model's spins on Eu.", "In this calculation it is an insulator. Its spins are Eu 6.00 μB, with what they induce around them.", "The chief couplings in meV, each with the first atom's number of such neighbours: Eu–Eu +0.10 (1 at 4.48 Å).", "All of one atom's couplings add up to: Eu +0.10 meV. The model fades them out between 7 and 14 Å, and each sum is of the faded ones, though the chief couplings are given whole.", "Cooled in UppASD, the model ends in another collinear order, under 0.01 meV per spin below this order. That gain is 0.4% of the cooled state's energy. In that state the Eu–Eu pairs at 7.22 Å that are parallel in this order have a mean cosine of −1.00, and the Eu–Eu pairs at 8.42 Å that are parallel in this order have a mean cosine of −1.00.", "In a classical Monte Carlo (UppASD) it is disordered even at a twenty-fifth of the 0.40 K of mean field, so no ordering temperature or magnons are given. Its couplings of over a twentieth of the strongest join the spins only into small groups. The Curie–Weiss temperature is +0.40 K for these classical spins.", "In our tests this response put near neighbours' couplings up to about 4 meV too far in favour of the order that it started from. With couplings as weak as these, that can decide whether the order is stable, and raise its temperature and its magnons' energies and speeds.", "The remaining notes are on the crystal's structure and ground state.", "The crystal's relaxation moved far from the starting structure.", "Its Eu has a moment of about 6 μB, which marks it as trivalent, or nearly so. The real trivalent ion has no moment in its ground state, since its orbital moment, which is left out here, cancels its spin. r²SCAN+rVV10 also puts its one empty majority-spin 4f level at or just above the Fermi level, which closes any real gap or makes it far too narrow.", "The magnetic order is undecided, since the lowest states are too close to rank with confidence."]}, "run_times": {"this_property": ["r²SCAN+U single point (66 atoms, 3×3×3 k-mesh, spin-polarised, light settings): 27 s on 16 vCPUs (AMD EPYC).", "r²SCAN+U single point with exchange couplings (66 atoms, 36 k-points, spin-polarised): 14 min on 32 vCPUs (Intel Xeon).", "UppASD, classical Heisenberg Monte Carlo temperature scan with the model's ground state (2 spins and 32 couplings per cell, supercells of some thousands of spins): 12 s on 16 vCPUs (AMD EPYC).", "Together these used 7.9 vCPU-hours."]}}